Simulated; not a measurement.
{"formula": "Ba4InReO8", "space_group": "Cmmm", "property": "band gap", "method": {"name": "HSE06, without phonons or spin–orbit coupling", "program": "dft", "known_error": "In our one test on a magnet of a 4d or 5d metal HSE06's gap was about 2 eV wider than the measured one, and in 44 magnetic insulators of 3d metals it missed by 0.7 eV on average."}, "notes": ["Whether the gap is direct is judged in the zone of the magnetic cell, which is twice as large as the crystal's primitive cell and folds its bands.", "Spin–orbit coupling, which is left out, may change this gap.", "The remaining notes are on the crystal's structure and ground state.", "The magnetic orders were compared without spin–orbit coupling, which is strong on Re, and can change which is lowest.", "r²SCAN can choose the wrong magnetic order, or give one to a crystal that really has none."], "caution": "Some of these results are doubtful; see the notes after them.", "structure": {"cell": {"a": 5.915, "b": 13.227, "c": 5.863}, "sites": [["Ba", "4i", 0, 0.3559, 0], ["Ba", "4j", 0, 0.1443, 0.5], ["In", "2a", 0, 0, 0], ["Re", "2c", 0.5, 0, 0.5], ["O", "4i", 0, 0.1609, 0], ["O", "4j", 0, 0.351, 0.5], ["O", "8o", 0.2576, 0, 0.2679]], "relaxed_in": "r²SCAN", "starting_structure": "a calculated one, made by putting other elements into a structure from the Materials Project or the Crystallography Open Database and relaxing it with the learned potential PET-OMat"}, "values": {"band_gap_eV": 1.44, "gap_type": "indirect", "least_direct_gap_eV": 1.58, "band_gap_with_spin_orbit_eV": null}, "ground_state": {"method": "r²SCAN", "program": "dft", "energy_above_hull_meV_per_atom": 0, "band_gap_eV": 0.29, "band_gap_with_spin_orbit_eV": 0.32, "magnetic_order": "antiferromagnetic"}, "notes_on_the_results": {"notes": ["HSE06 can hold up moments and open a false gap in a compound of a 4d or 5d metal that is really a metal, as many ruthenates and molybdates are.", "HSE06 with spin–orbit coupling isn't set up here for magnets. The change that the coupling makes in r²SCAN would leave a gap of 1.47 eV, but what it does to this partly filled shell there needn't hold in HSE06."]}, "run_times": {"this_property": ["HSE06 single point with band energies (28 atoms, 18 k-points, bands at 5 k-points, spin-polarised): 51 s on 16 vCPUs (AMD EPYC)."]}}